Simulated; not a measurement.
{"formula": "Mo2TeS3", "space_group": "P3m1", "property": "band gap under pressure", "method": {"name": "r²SCAN+rVV10, from cells of slightly less and more volume with the shape and atoms relaxed, at 0 K", "program": "dft", "known_error": "In our tests of r²SCAN on nine mostly stiff crystals without moments, the gap's dE/d ln V was on average 1.0 eV from the measured one and its dE/dP 7 meV per GPa, though a soft crystal's error per GPa can be many times that."}, "notes": ["Its molecules, chains or layers are only weakly bound to one another, so the modulus, and any slope per GPa, is rough.", "The slopes leave out spin–orbit coupling, which can change them."], "caution": "Some of these results are doubtful; see the notes after them.", "structure": {"cell": {"a": 3.259, "c": 12.854}, "sites": [["Mo", "1a", 0, 0, 0], ["Mo", "1b", "1/3", "2/3", 0.4737], ["Te", "1a", 0, 0, 0.624], ["S", "1a", 0, 0, 0.3572], ["S", "1b", "1/3", "2/3", 0.1192], ["S", "1b", "1/3", "2/3", 0.8811]], "relaxed_in": "r²SCAN+rVV10", "starting_structure": "a calculated one from the Materials Project"}, "values": {"gap_slope_with_pressure_meV_per_GPa": -23.9, "gap_slope_with_log_volume_eV": 0.97, "least_direct_gap_slope_with_log_volume_eV": -1.86, "hydrostatic_bulk_modulus_GPa": 40.5}, "ground_state": {"method": "r²SCAN+rVV10", "program": "dft", "energy_above_hull_meV_per_atom": 55, "band_gap_eV": 0.27, "band_gap_with_spin_orbit_eV": 0.26, "magnetic_order": "none"}, "notes_on_the_results": {"notes": ["With 1% less and more volume (steps of 0.01 in ln V), and the shape and atoms relaxed, the pressure changes by +0.43 and −0.38 GPa, which is a bulk modulus of 40.5 GPa. Each 1% of volume changes a by 0.12% and c by 0.76%.", "The r²SCAN+rVV10 gap changes by −11 meV when squeezed and by +9 meV when stretched, so dE/d ln V is 0.97 eV and dE/dP is −23.9 meV per GPa.", "The least direct gap changes by +19 meV when squeezed and by −19 meV when stretched, so its dE/d ln V is −1.86 eV and its dE/dP is 45.8 meV per GPa.", "A slope of under 1 eV in the volume is within the method's error, so even its sign is unsure.", "The remaining notes are on the crystal's structure and ground state.", "Learned potentials relaxed some other structures of this formula and put them higher, and DFT didn't calculate them, so one may still be lower.", "In r²SCAN+rVV10, a gap as narrow as this crystal's is often half the real one, or less."]}, "run_times": {"this_property": ["r²SCAN+rVV10 relaxation in a fixed cell, 3 runs (6 atoms, 432 k-points): from 9 s (1 step) to 37 s (4 steps) on 4 vCPUs, summing to 72 s.", "r²SCAN+rVV10 relaxation in a fixed cell, 2 runs (6 atoms, 432 k-points, 1 step): 8 to 9 s each on 16 vCPUs (Intel Xeon).", "r²SCAN+rVV10 single point with band energies, 2 runs (6 atoms, 225 k-points): 28 s (bands at 123 k-points) and 32 s (bands at 156 k-points) on 4 vCPUs (Intel Xeon).", "Together these used 13 vCPU-minutes."]}}